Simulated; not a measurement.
{"formula": "ZrTi2Ni3PdAs4", "space_group": "Pm", "property": "relaxed structure and formation energy", "method": {"name": "r²SCAN", "program": "dft", "known_error": "On compounds other than oxides and halides in our tests, it missed measured formation enthalpies by 0.06 eV per atom and volumes by 1.6% on average. Its competing phases and elements may have used any of our builds. Put on one zero, their energies agreed within 0.13 meV per atom in nine of ten, but about one magnetic run in fifty ended in another state."}, "notes": ["A learned potential took the relaxation's first steps, and DFT finished it. No distortion of lower symmetry was looked for, except any that an order of spins or orbitals brings, so the crystal may be unstable against one.", "The hull is built from a list of measured and predicted phases of these elements, in the same method. Most of those were relaxed by a learned potential and then loosely by DFT, which in a few left the potential's cell as it was.", "In our tests the cohesive energies of 22 transition metals missed by 0.4 eV per atom on average, and a compound carries its elements' errors in proportion.", "The states at the Fermi level are averaged over about 0.1 eV.", "A label such as Ti1 counts that element's sites, in the structure's order.", "The formation energy is relative to ω-Zr (lower in r²SCAN than its usual form), ω-Ti (lower in r²SCAN than its usual form), ferromagnetic fcc Ni, fcc Pd (ferromagnetic in r²SCAN, unlike the real metal; the moments lower that metal by about 10 meV per Pd atom) and black As (not its usual form).", "Our list of phases has no other structure of this formula, so none was compared."], "structure": {"cell": {"a": 6.33, "b": 3.763, "c": 7.229, "beta": 89.84}, "sites": [["Zr", "1a", 0, 0, 0], ["Ti", "1b", 0.0678, 0.5, 0.6146], ["Ti", "1b", 0.5521, 0.5, 0.4987], ["Ni", "1a", 0.3766, 0, 0.7428], ["Ni", "1a", 0.9115, 0, 0.3691], ["Ni", "1b", 0.1585, 0.5, 0.2543], ["Pd", "1b", 0.6735, 0.5, 0.8788], ["As", "1a", 0.2869, 0, 0.4173], ["As", "1a", 0.7767, 0, 0.667], ["As", "1b", 0.2881, 0.5, 0.9297], ["As", "1b", 0.7691, 0.5, 0.2117]], "relaxed_in": "r²SCAN", "before_relaxation": {"source": "a calculated one from the Open Quantum Materials Database", "space_group": "Pm", "cell": {"a": 6.322, "b": 3.781, "c": 7.296, "beta": 90.02}, "sites": [["Zr", "1a", 0, 0, 0], ["Ti", "1b", 0.0691, 0.5, 0.6189], ["Ti", "1b", 0.5536, 0.5, 0.4994], ["Ni", "1a", 0.3775, 0, 0.7458], ["Ni", "1a", 0.9058, 0, 0.3687], ["Ni", "1b", 0.1591, 0.5, 0.256], ["Pd", "1b", 0.6743, 0.5, 0.8771], ["As", "1a", 0.2861, 0, 0.421], ["As", "1a", 0.7778, 0, 0.6668], ["As", "1b", 0.2896, 0.5, 0.9339], ["As", "1b", 0.7636, 0.5, 0.2101]]}}, "values": {"formation_energy_eV_per_atom": -0.793, "energy_above_hull_meV_per_atom": 23, "cohesive_energy_eV_per_atom": 4.85, "band_gap_eV": 0.0, "states_at_fermi_level_per_eV_per_atom": 0.17, "unenhanced_sommerfeld_coefficient_mJ_per_K2_per_mol_of_atoms": 0.39, "density_g_per_cm3": 7.42, "volume_Å3_per_atom": 15.65, "magnetic_order": "none", "dimensions_of_bonding": 3, "is_polar": true, "nearest_neighbours_Å": {"Ni–As": 2.32, "Pd–As": 2.47, "Ti–As": 2.48, "Zr–As": 2.67}, "neighbours": {"Zr": "5 As (2 at 2.67, 1 at 2.80 and 2 at 2.83 Å), 4 Ni (1 at 2.72, 2 at 2.82 and 1 at 3.02 Å), 2 Pd at 2.93 Å and 2 Ti at 3.39 Å [1 more As at 3.53 Å]", "Ti1": "5 As (2 at 2.66, 1 at 2.67 and 2 at 2.74 Å), 5 Ni (1 at 2.67, 2 at 2.77 and 2 at 2.87 Å), 1 Pd at 3.14 Å, 2 Ti at 3.18 and 3.37 Å and 2 Zr at 3.39 Å [1 more As at 3.48 Å]", "Ti2": "5 As (1 at 2.48, 2 at 2.59 and 2 at 2.66 Å), 5 Ni (2 at 2.81, 1 at 3.06 and 2 at 3.10 Å), 1 Pd at 2.86 Å and 2 Ti at 3.18 and 3.37 Å [1 more As at 3.53 Å]", "Ni1": "4 As (2 at 2.38, 1 at 2.42 and 1 at 2.59 Å), 4 Ti (2 at 2.81 and 2 at 2.87 Å), 2 Pd at 2.84 Å and 1 Zr at 3.02 Å [NiAs₄ tetrahedron, angles 92 to 120°]", "Ni2": "4 As (1 at 2.32, 2 at 2.38 and 1 at 2.40 Å), 2 Ni at 2.58 Å, 1 Zr at 2.72 Å and 4 Ti (2 at 2.77 and 2 at 3.10 Å) [NiAs₄ tetrahedron, angles 103 to 116°]", "Ni3": "4 As (2 at 2.36, 1 at 2.48 and 1 at 2.49 Å), 2 Ni at 2.58 Å, 2 Ti at 2.67 and 3.06 Å and 2 Zr at 2.82 Å [NiAs₄ tetrahedron, angles 102 to 114°]", "Pd": "4 As (1 at 2.47, 1 at 2.48 and 2 at 2.51 Å), 2 Ni at 2.84 Å, 2 Ti at 2.86 and 3.14 Å and 2 Zr at 2.93 Å", "As1": "4 Ni (2 at 2.36, 1 at 2.40 and 1 at 2.42 Å) and 4 Ti (2 at 2.59 and 2 at 2.74 Å)", "As2": "2 Ni at 2.32 and 2.59 Å, 2 Pd at 2.51 Å, 4 Ti at 2.66 Å and 1 Zr at 2.80 Å", "As3 and As4": "3 Ni at 2.38 to 2.49 Å, 1 Pd at 2.47 to 2.48 Å, 2 Zr at 2.67 to 2.83 Å and 1 Ti at 2.48 to 2.67 Å"}, "shortest_distances_of_other_pairs_Å": {"Zr–Zr": 3.76, "Pd–Pd": 3.76}, "lowest_mixture_of_other_formulas": [{"formula": "Ti3Ni4As4", "space_group": "Pm", "share_of_atoms": 0.667, "formation_energy_eV_per_atom": -0.76, "structure_is_from": "OQMD"}, {"formula": "Zr3Pd4As4", "space_group": "Pm", "share_of_atoms": 0.242, "formation_energy_eV_per_atom": -0.934, "structure_is_from": "OQMD"}, {"formula": "Zr2Ni3As3", "space_group": "Pnma", "share_of_atoms": 0.073, "formation_energy_eV_per_atom": -0.861, "structure_is_from": "OQMD"}, {"formula": "Zr2NiAs2", "space_group": "P6_3/mmc", "share_of_atoms": 0.014, "formation_energy_eV_per_atom": -1.142, "structure_is_from": "the Materials Project"}, {"formula": "ZrPd3", "space_group": "P6_3/mmc", "share_of_atoms": 0.004, "formation_energy_eV_per_atom": -0.847, "structure_is_from": "the Materials Project"}], "energy_above_that_mixture_meV_per_atom": 23}, "notes_on_the_results": {"notes": ["Through its 5 As, Zr shares edges with 2 Zr, 2 Ti, 4 Ni and 2 Pd, and corners with 4 Ti, 6 Ni and 2 Pd. Through its 5 As, Ti1 shares edges with 2 Zr, 4 Ti, 5 Ni and 1 Pd, and corners with 4 Ti (Ti–As–Ti 135 to 144°), 5 Ni and 3 Pd. Through its 5 As, Ti2 shares edges with 4 Ti, 5 Ni and 1 Pd, and corners with 4 Zr, 4 Ti (Ti–As–Ti 135 to 144°), 5 Ni and 3 Pd. Through its 4 As, Ni1 shares edges with 1 Zr, 4 Ti and 2 Pd, and corners with 3 Zr, 2 Ti and 8 Ni (Ni–As–Ni 104 to 128°). Through its 4 As, Ni2 shares edges with 1 Zr, 4 Ti and 2 Ni, and corners with 3 Zr, 2 Ti, 4 Ni (Ni–As–Ni 105 to 124°) and 4 Pd. Through its 4 As, Ni3 shares edges with 2 Zr, 2 Ti and 2 Ni, and corners with 6 Ti, 6 Ni (Ni–As–Ni 105 to 128°) and 2 Pd. Through its 4 As, Pd shares edges with 2 Zr, 2 Ti and 2 Ni, and corners with 2 Zr, 6 Ti, 6 Ni and 2 Pd (Pd–As–Pd 97°).", "No lower state came from starting with parallel or opposed spins.", "It has no gap, as the valence and conduction bands overlap, by at least 0.23 eV."]}, "run_times": {"relaxation_and_ground_state": ["The learned potential PET-OMat, first guess at the structure, which DFT may not use (11 atoms): 10 s on 4 vCPUs (AMD EPYC).", "r²SCAN single point, 4 runs (11 atoms): from 14 s (192 k-points, light settings) to 30 s (224 k-points, light settings) on 4 vCPUs (AMD EPYC), summing to 98 s.", "r²SCAN single point, 9 runs: from 13 s (11 atoms, 192 k-points, spin-polarised, light settings) to 37 s (22 atoms, 90 k-points, spin-polarised, light settings) on 16 vCPUs (AMD EPYC), summing to 3.5 min.", "r²SCAN relaxation (11 atoms, 216 k-points, 6 steps): 23 s on 16 vCPUs (AMD EPYC).", "r²SCAN single point with band energies, 3 runs (11 atoms, 270 k-points): from 14 s (bands at 30 k-points) to 61 s (bands at 1,165 k-points) on 16 vCPUs (AMD EPYC), summing to 1.8 min.", "Together these used 99 vCPU-minutes."]}}